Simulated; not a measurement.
{"step": "Al(C2H5)3Cl* + Ti(CH3)Cl2* → Al(C2H5)2Cl* + Ti(C2H5)(CH3)Cl2*", "face": "Al₃Ti(110)", "about": "Part of a network of reactions for the thermal atomic layer deposition of Al3Ti on itself. The slab was cut from the crystal at rev-vdW-DF2's lattice (a = 3.833, c = 8.610 Å), and is 8.1 Å thick, with its lowest 57% of atoms held and Al outermost. In rev-vdW-DF2 it had the lowest surface energy of 23 endings of 9 low-index faces that aren't polar, each in its smallest cell, at chemical potentials midway between those of the film's equilibria with its two neighbouring solids. In rev-vdW-DF2's tests of this slab with Cl, CO and an adatom, a finer k-mesh than the energies' moved an energy of adsorption by up to 0.03 eV (1.9%), a wider cell (where the site was the same) by 0.007 eV (0.5%), and more held layers by 0.07 eV (4.5%), where the percentages are of those energies' mean size.", "method": "Plane-wave PAW DFT in our DFT code. rev-vdW-DF2 made the structures and vibrations, from starts that learned potentials proposed, and r²SCAN+rVV10, optB88-vdW and RPBE are single points on those structures. optB88-vdW is close kin to rev-vdW-DF2, so their agreement shows little, and RPBE has no dispersion, so it binds large fragments too weakly. A star marks what is adsorbed. Each fragment is alone in its cell on a clean face, where a film that grows is crowded and rough. Energies are electronic, with no zero-point energy unless they say so. The slab is Al88Ti24, with its lowest 64 atoms held, in a cell of 1.87 nm² by 30 Å, with a dipole correction. Its k-mesh is 2×2 shifted for structures and 2×2 shifted for energies, which are extrapolated from a Gaussian smearing of 0.2 eV. Each energy had a search for lower electronic states. rev-vdW-DF2's also tested for a magnet, and the other methods have spin only where it found one. Wavenumbers are with the slab held still, so by the reduced mass the stretch of a bond to one of its atoms is too low, by up to about half where that atom is much the lighter. Reactants and products are each at their lowest found, and apart, from runs that aren't among those timed here. Atoms count as bonded within 1.22 times the sum of their covalent radii plus 0.1 Å, and hollows of different stacking aren't told apart.", "search": "The learned potential PET-MAD began 18 scans and 40 guesses with the bonds half made, and refined the lowest, which it also tried at 24 other places. Another learned potential climbed from 32 copies of the lowest tops. DFT tried 3 of the lowest paths, and a lower one may exist. Moves between sites and conformers are taken to be faster than the step. One calculator jumped between all these structures, which is the likely cause of any warning on its trajectory's energy.", "known_errors": ["Against 15 barriers of small molecules on Ru, Rh, Ir and NiAl, derived from measurements (three are those of functionals that match molecular beams, one of them RPBE), the mean absolute error was 0.41 eV (46% of the mean size) in rev-vdW-DF2, 0.50 (55%) in r²SCAN+rVV10, 0.35 (39%) in optB88-vdW and 0.16 (18%) in RPBE. On average rev-vdW-DF2 put the 7 from the gas 0.56 eV (77%) too low, the 5 splittings on the surface 0.29 eV (31%) too low and the 3 recombinations 0.28 eV (22%) too high. In rev-vdW-DF2, 29 differences between them of over 0.2 eV (0.87 on average) were 58% off, and 86% had the right sign. So rev-vdW-DF2 missed our pass mark (0.2 eV and 25%, with differences under 50% off and 85% right in sign). RPBE met it. Trends between faces are barely tested. No measured case had a halogen, a precursor or a large ligand, or was on Mo or a silicide.", "In all 26 whole reactions that were checked against tabulated enthalpies (of metal halides, carbonyls and RuO₄), all four methods put the way from the gaseous precursor to the film too far uphill, by a mean 1.6 to 1.9 eV a molecule (47% to 57% of the mean size). Their spread doesn't show this error, and how it's shared among the steps is unknown.", "A random 162 steps were searched again on PET-MAD alone, about three times as hard and from another seed. In rev-vdW-DF2 its top was over 0.1 eV lower (about 14% of a typical barrier) in 24, and that much higher in 11. Only 10 of the lower ones were converged saddles that lead to the products, and those were at most 0.5 eV lower.", "As a test of the program alone, VASP made r²SCAN+rVV10 single points on the same structures for 1099 steps of smaller fragments without spin. Its barriers differed from our DFT code's by a mean 0.004 eV (0.6% of their mean size), and by at most 0.03."], "outcome": "The top is a saddle that was converged on DFT's forces, with a negative curvature along its mode. DFT relaxations from its two sides gave the structures before and after it. Those could stop at 0.05 eV/Å, so either may be a shelf and no true minimum. It's the highest point of a path of several stages, not all of which DFT followed.", "top_above_the_reactants_eV": {"rev-vdW-DF2": 0.44, "r²SCAN+rVV10": 0.52, "optB88-vdW": 0.46, "RPBE": 0.85, "range": "0.41 eV, 72% of their mean size (0.08 eV without RPBE)"}, "reaction_energy_eV": {"rev-vdW-DF2": -0.6, "r²SCAN+rVV10": -0.55, "optB88-vdW": -0.47, "RPBE": -0.16, "range": "0.44 eV, 99% of their mean size (0.13 eV without RPBE)", "signs": "agree"}, "rates": {"about": "By transition-state theory, at kT/h over the highest in free energy of the top and the two sides, with no tunnelling, diffusion or count of equivalent paths. Where two fragments meet, a constant is per site, and is to be multiplied by both coverages. The adsorbate's atoms vibrate harmonically on a rigid slab, with imaginary modes and those under 50 cm⁻¹ raised to that, which understates the entropy of what is loosely bound.", "°C": [200, 300, 400], "forward": {"rev-vdW-DF2_zero_point_change_to_the_top_eV": 0.02, "rev-vdW-DF2_prefactor_over_the_top_at_300_°C_per_s": "2.6e+11", "log10_rate_constant_per_s": {"rev-vdW-DF2": [6.5, 7.4, 8.0], "r²SCAN+rVV10": [5.7, 6.7, 7.4], "optB88-vdW": [6.3, 7.2, 7.8], "RPBE": [2.1, 3.7, 4.9], "range": [4.4, 3.7, 3.1], "range_without_RPBE": [0.8, 0.7, 0.6]}}, "backward": {"rev-vdW-DF2_zero_point_change_to_the_top_eV": 0.0, "rev-vdW-DF2_prefactor_over_the_top_at_300_°C_per_s": "2.6e+12", "log10_rate_constant_per_s": {"rev-vdW-DF2": [1.3, 3.3, 4.6], "r²SCAN+rVV10": [1.0, 3.0, 4.4], "optB88-vdW": [2.5, 4.2, 5.4], "RPBE": [1.6, 3.5, 4.8], "range": [1.5, 1.2, 1.0], "range_without_RPBE": [1.5, 1.2, 1.0]}}}, "in_rev-vdW-DF2": {"apart": {"Al(C2H5)3Cl*": "C to 1 Al; Cl to 1 Al", "Ti(CH3)Cl2*": "Ti to 4 Al and 1 Ti; C to 1 Al; Cl to 1 Al (×2)", "Al(C2H5)2Cl*": "Al to 2 Al and 1 Ti; Cl to 1 Al", "Ti(C2H5)(CH3)Cl2*": "Ti to 4 Al and 1 Ti; C to 1 Al (×2); Cl to 1 Al (×2)"}, "along_the_path": {"before": {"eV_against_the_top_on_the_structures_mesh": -0.04, "parting_Al1–C16_Å": 2.27, "forming_C16–Ti24_Å": 2.33, "bonded": "Cl to 1 Al (×3); Ti to 4 Al and 1 Ti; C to 1 Al"}, "top": {"eV_against_the_top_on_the_structures_mesh": 0.0, "parting_Al1–C16_Å": 2.54, "forming_C16–Ti24_Å": 2.3, "bonded": "Cl to 1 Al (×3); Ti to 4 Al and 1 Ti; C to 1 Al"}, "after": {"eV_against_the_top_on_the_structures_mesh": -0.61, "parting_Al1–C16_Å": 4.18, "forming_C16–Ti24_Å": 2.44, "bonded": "C to 1 Al (×2); Cl to 1 Al (×3); Ti to 4 Al and 1 Ti"}}, "at_the_top": {"bonds_to_the_slab_Å": {"Cl23–Al(s)": [2.65], "Ti24–Ti(s)": [2.75], "Ti24–Al(s)": [2.8, 2.95, 2.97, 3.01], "C25–Al(s)": [2.14], "Cl29–Al(s)": [2.33], "Cl30–Al(s)": [2.39]}, "own_bonds_Å": {"Al1–C2": 1.97, "C2–C5": 1.54, "Al1–C9": 1.98, "C9–C12": 1.54, "Al1–C16": 2.54, "C16–C19": 1.53, "Al1–Cl23": 2.26, "C16–Ti24": 2.3, "Ti24–C25": 2.38, "Ti24–Cl29": 2.48, "Ti24–Cl30": 2.42}, "bader_charge_e": -1.69, "bader_charges_e": {"Al1": 2.23, "C2": -0.66, "C5": 0.04, "C9": -0.66, "C12": 0.03, "C16": -0.53, "C19": 0.01, "Cl23": -0.85, "Ti24": 1.23, "C25": -0.7, "Cl29": -0.77, "Cl30": -0.76}, "work_function_eV": {"clean": 4.31, "with_it": 4.17}, "d_band_centre_of_the_bonded_atoms_when_clean_eV": 1.23, "largest_move_of_a_slab_atom_Å": 0.18, "wavenumbers_cm-1": "34i 31 38 53 58 64 70 83 93 99 114 115 132 135 144 151 155 172 177 181 194 204 219 225 238 243 249 258 263 288 304 319 359 383 388 519 565 578 621 631 651 654 825 866 894 911 936 941 979 980 989 1042 1172 1179 1181 1210 1214 1215 1349 1349 1359 1367 1372 1381 1389 1397 1433 1440 1442 1449 1451 1460 2781 2807 2883 2899 2902 2911 2914 2921 2926 2934 2951 2959 2966 2975 2976 2984 2992 2999", "structure_Å": "Al1 0.00 0.00 3.77; C2 1.08 -0.05 5.42; H3 0.70 0.79 6.04; H4 2.12 0.22 5.18; C5 1.03 -1.35 6.23; H6 0.00 -1.64 6.50; H7 1.47 -2.20 5.68; H8 1.59 -1.27 7.18; C9 -1.94 -0.35 3.64; H10 -2.15 -0.99 2.76; H11 -2.23 -0.96 4.52; C12 -2.81 0.91 3.58; H13 -2.64 1.57 4.45; H14 -3.88 0.68 3.55; H15 -2.58 1.51 2.68; C16 1.01 -1.99 2.57; H17 0.55 -1.13 2.03; H18 1.70 -1.65 3.38; C19 0.04 -3.05 3.10; H20 -0.74 -3.31 2.37; H21 0.59 -3.98 3.33; H22 -0.48 -2.75 4.03; Cl23 0.50 1.89 2.64; Ti24 3.05 -2.19 1.52; C25 5.33 -2.10 2.21; H26 4.60 -2.14 3.05; H27 6.00 -1.28 2.51; H28 5.88 -3.05 2.25; Cl29 3.30 0.13 2.34; Cl30 3.14 -4.44 2.40; Al(s) 1.07 1.97 0.06; Ti(s) 3.00 -2.24 -1.23; Al(s) 0.62 -3.02 0.02; Al(s) 5.40 -1.52 0.15; Al(s) 2.75 -4.81 0.07; Al(s) 3.26 0.34 0.02"}}, "notes": ["Whatever has over nine atoms other than H is in a wider cell than the rest. Each energy is taken against its own cell's clean slab."], "doubts": ["Some of these results are doubtful; see the notes after them."], "notes_on_the_results": {"doubts": ["Ti(CH3)Cl2* has a moment in r²SCAN+rVV10 that differs from rev-vdW-DF2's by over 2 μB, so that energy may include the slab's own magnetism."]}, "run_times": ["a search for a fragment's poses with the learned potential PET-MAD (135 atoms): 1,539 s on 16 vCPUs (Intel Xeon).", "a search for a step's saddles with the learned potential PET-MAD (142 atoms): 3,606 s on 16 vCPUs (AMD EPYC).", "rev-vdW-DF2 search for a saddle and its ends in our DFT code, with the learned potential PET-MAD choosing the steps, 2 runs (142 atoms): 393 to 4,157 s each on 16 vCPUs (AMD EPYC, Intel Xeon).", "rev-vdW-DF2 relaxation of a slab in our DFT code (112 atoms): 39 s on 16 vCPUs (AMD EPYC).", "rev-vdW-DF2 single point on a slab in our DFT code, with a search for lower electronic states, 3 runs (112 to 142 atoms): 28 to 887 s each on 16 vCPUs (AMD EPYC, Intel Xeon).", "r²SCAN+rVV10 single point on a slab in our DFT code, with a search for lower electronic states, 2 runs (112 to 142 atoms): 76 to 130 s each on 16 vCPUs (AMD EPYC).", "optB88-vdW single point on a slab in our DFT code, with a search for lower electronic states, 2 runs (112 to 142 atoms): 32 to 102 s each on 16 vCPUs (AMD EPYC, Intel Xeon).", "RPBE single point on a slab in our DFT code, with a search for lower electronic states, 2 runs (112 to 142 atoms): 31 to 144 s each on 16 vCPUs (AMD EPYC, Intel Xeon).", "searches for saddles and their ends with a learned potential, and not DFT (142 atoms): 26 s on one shared H100.", "rev-vdW-DF2 force constants of an adsorbate by finite differences in our DFT code, 5 runs (142 atoms): 747 to 1,406 s each on 16 vCPUs (AMD EPYC, Intel Xeon)."]}